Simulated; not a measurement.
{"formula": "Cs2CaCdP2", "space_group": "P-4m2", "property": "band gap", "method": {"name": "HSE06, without phonons or spin–orbit coupling, but for the values that name the coupling", "program": "dft", "known_error": "In our tests on 150 semiconductors to which it gave 1 to 4 eV, HSE06 missed the measured gap by 0.3 eV on average, and was up to about 1 eV too narrow in ionic ones."}, "structure": {"cell": {"a": 4.729, "c": 8.316}, "sites": [["Cs", "2g", 0, 0.5, 0.3638], ["Ca", "1a", 0, 0, 0], ["Cd", "1b", 0.5, 0.5, 0], ["P", "2g", 0, 0.5, 0.8195]], "relaxed_in": "r²SCAN+rVV10", "starting_structure": "a calculated one from the Open Quantum Materials Database"}, "values": {"band_gap_eV": 1.77, "gap_type": "indirect", "valence_top_at": "Z", "conduction_bottom_at": "Γ", "least_direct_gap_eV": 1.86, "least_direct_gap_at": "Γ", "band_gap_with_spin_orbit_eV": 1.74}, "ground_state": {"method": "r²SCAN+rVV10", "program": "dft", "energy_above_hull_meV_per_atom": 0, "band_gap_eV": 1.4, "magnetic_order": "none"}, "notes_on_the_results": {"notes": ["The gap with spin–orbit coupling is HSE06's, less the 0.03 eV that the coupling takes from the gap in r²SCAN on this structure."]}, "run_times": {"this_property": ["HSE06 single point with band energies (6 atoms, 72 k-points, bands at 3 k-points): 14 s on 16 vCPUs (AMD EPYC).", "r²SCAN single point, 2 runs (6 atoms): 8 s (75 k-points) and 10 s (192 k-points) on 4 vCPUs.", "r²SCAN single point with band energies, 3 runs (6 atoms, 75 k-points): from 10 s (bands at 12 k-points) to 19 s (bands at 59 k-points) on 4 vCPUs (AMD EPYC), summing to 39 s.", "r²SCAN+SOC single point with band energies (6 atoms, 75 k-points, with a search for the band edges over many further k-points): 13 s on 16 vCPUs (AMD EPYC).", "Together these used 11 vCPU-minutes.", "Of these, the runs added for a study of the band edges with spin–orbit coupling (methods run: r²SCAN, r²SCAN+SOC) used 7.3 vCPU-minutes.", "A calculation may also rest on runs that weren't added for it."]}}